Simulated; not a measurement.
{"formula": "C9H14AgN3O5", "space_group": "P-1", "property": "spin–orbit splittings at the band edges", "method": {"name": "r²SCAN with spin–orbit coupling", "program": "dft", "known_error": "In our tests on 11 semiconductors with no atom heavier than tellurium, r²SCAN's split-off energies were typically 5% under the measured ones (in Carrier and Wei, arXiv:cond-mat/0403409), while its gaps are usually too narrow, and its spin splittings have had only one test against measurement (Sakano et al., arXiv:1205.3005)."}, "notes": ["The bands, and so the gap, were made self-consistent with spin–orbit coupling, with no atom moved.", "The crystal has an inversion, which with time reversal keeps every level twofold, so no band's spins are split.", "Coordinates of k are in the reciprocal axes of the conventional cell.", "The remaining notes are on the crystal's structure and ground state.", "r²SCAN+rVV10 puts Cu's and Ag's filled d levels too high, so such a compound's gap is typically 0.6 to 1.1 eV too narrow, and can close."], "structure": {"cell": {"a": 7.111, "b": 9.043, "c": 9.899, "alpha": 70.93, "beta": 73.24, "gamma": 81.5}, "sites": [["Ag", "2i", 0.0912, 0.3609, 0.4147], ["C", "2i", 0.1267, 0.9807, 0.2065], ["C", "2i", 0.1656, 0.8886, 0.1121], ["C", "2i", 0.1923, 0.1314, 0.1488], ["C", "2i", 0.2535, 0.6155, 0.7237], ["C", "2i", 0.2642, 0.9422, 0.9642], ["C", "2i", 0.2911, 0.1882, 1.0003], ["C", "2i", 0.3265, 0.0942, 0.9073], ["C", "2i", 0.4599, 0.6531, 0.7138], ["C", "2i", 0.4375, 0.1522, 0.7475], ["O", "2i", -0.0338, 0.6977, 0.2854], ["O", "2i", 0.1772, 0.635, 0.1025], ["O", "2i", 0.222, 0.0414, 0.4988], ["O", "2i", 0.4467, 0.0655, 0.6681], ["O", "2i", 0.4847, 0.7188, 0.2968], ["N", "2i", 0.0994, 0.7297, 0.1702], ["N", "2i", 0.1846, 0.7019, 0.5904], ["N", "2i", 0.3875, 0.4001, 0.401], ["H", "2i", 0.0508, 0.9353, 0.3221], ["H", "2i", 0.1499, 0.6436, 0.8189], ["H", "2i", 0.1702, 0.8199, 0.5786], ["H", "2i", 0.1689, 0.2036, 0.2217], ["H", "2i", 0.2495, 0.4901, 0.7418], ["H", "2i", 0.2891, 0.6932, 0.4967], ["H", "2i", 0.2859, 0.057, 0.5681], ["H", "2i", 0.2922, 0.8681, 0.8933], ["H", "2i", 0.3341, 0.0068, 0.4287], ["H", "2i", 0.3446, 0.3051, 0.9551], ["H", "2i", 0.4122, 0.3431, 0.5025], ["H", "2i", 0.4035, 0.5164, 0.3795], ["H", "2i", 0.4691, 0.7791, 0.69], ["H", "2i", 0.4941, 0.5942, 0.8202]], "relaxed_in": "r²SCAN+rVV10", "starting_structure": "a measured one from the Crystallography Open Database"}, "values": {"r²SCAN_gap_without_the_coupling_eV": 1.26, "r²SCAN_gap_with_the_coupling_eV": 1.25, "valence_top_at": "near k = (0, 0.5, 0.13)", "conduction_bottom_at": "near k = (0.37, 0.35, −0.25)", "valence_spin_splitting_meV": 0, "valence_spin_splitting_coefficient_α_eV_Å": 0, "conduction_spin_splitting_meV": 0, "conduction_spin_splitting_coefficient_α_eV_Å": 0}, "ground_state": {"method": "r²SCAN+rVV10", "program": "dft", "energy_above_hull_meV_per_atom": 269, "magnetic_order": "none"}, "notes_on_the_results": {"notes": ["Without the coupling, neither edge is a threefold level that lies clear of the other bands, so no split-off energy is given.", "The remaining notes are on the crystal's structure and ground state.", "Its volume ends 7% smaller and its cell's b ends 7% shorter than in the measured structure from which it began. The calculation leaves out thermal and zero-point expansion."]}, "run_times": {"this_property": ["r²SCAN single point, 2 runs (64 atoms): 11 s (18 k-points) and 27 s (72 k-points) on 16 vCPUs (AMD EPYC).", "r²SCAN single point with band energies, 2 runs (64 atoms, 18 k-points): 18 s (bands at 36 k-points) and 23 s (bands at 77 k-points) on 16 vCPUs (AMD EPYC).", "r²SCAN+SOC single point with band energies (64 atoms, 18 k-points, with a search for the band edges over many further k-points): 38 s on 16 vCPUs (AMD EPYC).", "Together these used 31 vCPU-minutes."]}}